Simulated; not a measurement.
{"formula": "NaCuThTe3", "space_group": "Cmcm", "property": "effective masses", "method": {"name": "r²SCAN+rVV10 without spin–orbit coupling or phonons, as the bare bands' conductivity masses, averaged over each edge's carriers at 300 K", "program": "The DFT code and BoltzTraP2 26.3.1", "known_error": "We have no test on the bands of thorium, whose masses depend strongly on the functional."}, "notes": ["A carrier's mass is the harmonic mean over directions.", "The distance to the next band is the least at one k-point, among the states within 0.1 eV of the edge.", "In reality an actinide's 5f bands are much changed by spin–orbit coupling and by correlation, which are left out, so the figures for any edge that is made of them are only a rough guide.", "Coordinates of k are in the reciprocal axes of the conventional cell.", "The remaining notes are on the crystal's structure and ground state.", "r²SCAN+rVV10 puts Cu's and Ag's filled d levels too high, so such a compound's gap is typically 0.6 to 1.1 eV too narrow, and can close.", "With spin–orbit coupling a gap in r²SCAN+rVV10 is usually too narrow, so it needn't be nearer the real one than the gap without."], "caution": "Some of these results are doubtful; see the notes after them.", "structure": {"cell": {"a": 4.338, "b": 14.454, "c": 11.528}, "sites": [["Na", "4c", 0, 0.2422, 0.25], ["Cu", "4c", 0, 0.5248, 0.25], ["Th", "4a", 0, 0, 0], ["Te", "4c", 0, 0.9157, 0.25], ["Te", "8f", 0, 0.3582, 0.5758]], "relaxed_in": "r²SCAN+rVV10", "starting_structure": "a calculated one from the Open Quantum Materials Database"}, "values": {"electron_mass_mₑ": 0.86, "electron_masses_by_direction_mₑ": {"along a": 0.48, "along b": 1.1, "along c": 1.9}, "electron_density_of_states_mass_mₑ": 0.96, "effective_density_of_conduction_states_at_300_K_per_cm3": 2.4e+19, "conduction_bottom_at": "zone-boundary point k = (0, 1, 0)", "distance_to_the_next_conduction_band_eV": 0.06, "hole_mass_mₑ": 0.82, "hole_masses_by_direction_mₑ": {"along a": 0.34, "along c": 1.5, "along b": 14}, "hole_density_of_states_mass_mₑ": 2.4, "effective_density_of_valence_states_at_300_K_per_cm3": 9.6e+19, "valence_top_at": "zone-boundary point k = (0, 1, 0)", "distance_to_the_next_valence_band_eV": 0.0}, "ground_state": {"method": "r²SCAN+rVV10", "program": "dft", "energy_above_hull_meV_per_atom": 7, "magnetic_order": "none"}, "notes_on_the_results": {"notes": ["With spin–orbit coupling the valence top is at Γ, so the holes' masses may differ from these."]}, "run_times": {"this_property": ["r²SCAN+rVV10 single point with band energies, 5 runs (12 atoms, 24 k-points): from 7 s (bands at 40 k-points) to 29 s (bands at 320 k-points) on 16 vCPUs (AMD EPYC), summing to 96 s.", "r²SCAN+rVV10 single point with band energies (12 atoms, 24 k-points, bands at 1 k-point): 8 s on 4 vCPUs (AMD EPYC).", "BoltzTraP2, band interpolation and Boltzmann transport (12 atoms, 6 bands, 377 irreducible k-points): 5 s on 4 vCPUs (AMD EPYC).", "Together these used 26 vCPU-minutes."]}}